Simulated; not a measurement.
{"formula": "La2O3", "space_group": "P-3m1", "property": "a dopant's or impurity's charge states, levels and formation energy", "of": {"defect": "Y on La's site"}, "series": ["Guests on La's site in La2O3 (P-3m1)", "Y on La's site in different crystals"], "results": {"r²SCAN": {"method": {"name": "r²SCAN supercell at one k-point, searched from several starting structures in PBEsol, corrected for its size, and set against HSE06's band edges, with the energies of the states that are stable or nearly so from a larger supercell of 120 atoms", "program": "VASP 6.6.1 for the supercells and the alignment of the band edges, and our DFT code for the host's permittivities, gap in HSE06 and competing phases, with our own scripts for the search, the relaxations and the size correction", "known_error": "As it's run here, against 16 measured levels of s and p elements on a site (12 in Si or Ge), this method was 0.09 eV off on average, or 7% of the gap (34% at worst), where guessing mid-gap is 31% off. That passed our mark. It gave no value for 2 more. The tests of the method as it's run here weren't blind: the calculation, and our rules for which values count, were refined after results on those cases had been seen, though nothing was fitted to them. Formation energies were checked only for 8 interstitial 3d metals in Si, and were 0.43 eV (16%) from measured ones on average, and mostly too low.", "formation_energies": "They are VASP's, all lowered by 0.06 eV, which is our DFT code's difference from it on single points at a charge of 0, each with its own elements. That is because VASP's PAW files here are lighter."}, "values": {"host_band_gap_in_HSE06_eV": 5.28, "stable_charges": [2, 0], "transition_levels": [{"charges": "+2/0", "above_valence_band_eV": 0.82, "below_conduction_band_eV": 4.47}], "formation_energy_with_fermi_level_at_valence_band_top_eV": {"+2": -1.25, "0": 0.38, "-2": 10.95}, "formation_energy_with_fermi_level_in_mid_gap_eV": 0.38, "growth_for_these_energies": {"favours_the_defect": "most", "chemical_potentials_from_elements_at_0_K_eV": {"Y": -0.51, "La": 0.0}, "in_equilibrium_with": ["solid Y₂O₃ from the Materials Project"]}, "further_charges_may_be_stable": true}, "bader_charges": {"method": "Bader's partition of r²SCAN's density in our DFT code, on VASP's structures and spins, in units of e. They are usually much smaller than formal charges.", "by_the_cell's_charge": {"+2": {"guest": 2.2, "atom_that_it_replaces": 2.09, "nearest_neighbours": [{"element": "O", "count": 6, "mean_charge": -1.19, "in_the_perfect_crystal": -1.39}]}, "0": {"guest": 2.2, "atom_that_it_replaces": 2.09, "nearest_neighbours": [{"element": "O", "count": 6, "mean_charge": -1.41, "in_the_perfect_crystal": -1.39}]}}}, "second_code": {"method": "Our DFT code repeated the stable states in r²SCAN as single points on VASP's structures and spins, with its own PAW files and its own energies of the elements. It then searched each for a lower electronic state, with the spin free and the atoms held. The structures, the band edges, any change in a larger supercell and any hydrogen-like estimate are taken from the first calculation, so those aren't checked.", "levels_above_valence_band": {"(+2/0)": {"VASP_eV": 0.82, "dft_eV": 0.84, "difference_as_percent_of_the_gap": 0.4}}, "formation_energy_from_the_elements_in_mid_gap": {"VASP_eV": -0.06, "dft_eV": -0.13}, "search_by_charge": {"+2": "It found no state more than 0.05 eV lower.", "0": "It found no state more than 0.05 eV lower."}}}, "HSE06": {"method": {"name": "HSE06 supercell at one k-point, with the atoms relaxed from where r²SCAN left them after a search in PBEsol, and corrected for its size, with r²SCAN's changes of energy in a larger supercell of 120 atoms", "program": "Our DFT code, after the semilocal runs in VASP 6.6.1, with our own scripts for the search, the relaxations and the size correction", "known_error": "As it's run here, against 18 measured levels of s and p elements on a site (13 in Si or Ge), this method was 0.08 eV off on average, or 9% of the gap (36% at worst), and mostly too high, where guessing mid-gap is 32% off. That passed our mark. The tests of the method as it's run here weren't blind: the calculation, and our rules for which values count, were refined after results on those cases had been seen, though nothing was fitted to them."}, "values": {"host_band_gap_eV": 5.23, "stable_charges": null, "transition_levels": [{"charges": "+2/0", "above_valence_band_eV": null, "below_conduction_band_eV": null}]}}, "DD-RSH-CAM": {"method": {"name": "DD-RSH-CAM supercell at one k-point, with the atoms relaxed from where r²SCAN left them after a search in PBEsol, and corrected for its size, with r²SCAN's changes of energy in a larger supercell of 120 atoms", "program": "Our DFT code, after the semilocal runs in VASP 6.6.1, with our own scripts for the search, the relaxations and the size correction", "known_error": "As it's run here, against 16 measured levels of s and p elements on a site (13 in Si or Ge), this method was 0.10 eV off on average, or 10% of the gap (42% at worst), and mostly too high, where guessing mid-gap is 31% off. That passed our mark. It gave no value for 2 more. The tests of the method as it's run here weren't blind: the calculation, and our rules for which values count, were refined after results on those cases had been seen, though nothing was fitted to them."}, "values": {"host_band_gap_eV": 6.23, "stable_charges": null, "transition_levels": [{"charges": "+2/0", "above_valence_band_eV": null, "below_conduction_band_eV": null}]}}}, "formation_energy_from_the_elements_in_mid_gap": {"about": "The guest comes from its element at 0 K, and any atom that it replaces returns to its own, so no compound limits their chemical potentials. The Fermi level is in the middle of HSE06's gap, and each method has its own lowest charge there. The elements have r²SCAN's structures and magnetic orders in each method, but for weak moments and moves worth under 0.05 eV, and any change that r²SCAN found in a larger supercell is added in each. Unless it's noted otherwise, the r²SCAN and rev-vdW-DF2 values are VASP's, shifted by our DFT code's difference from it on single points in r²SCAN. The HSE06 value comes from the same code and supercells as its levels, with no dispersion forces. The rev-vdW-DF2 value comes from single points in VASP on r²SCAN's structures and spins, at each charge within 0.5 eV of the lowest in r²SCAN. HSE06's and rev-vdW-DF2's formation energies haven't been checked against measurements. HSE06's value rests on elemental La and Y, and a hybrid is poorly suited to a metal with partly filled d bands.", "r²SCAN": {"program": "VASP, shifted towards our DFT code", "charge": 0, "energy_eV": -0.13}, "HSE06": {"program": "our DFT code", "charge": 0, "energy_eV": -0.11, "by_charge_with_fermi_level_at_valence_band_top_eV": {"0": -0.11}}, "rev-vdW-DF2": {"program": "VASP, shifted towards our DFT code", "charge": 0, "energy_eV": -0.12}, "agreement": {"on_the_sign": "they agree", "spread_eV": 0.02, "spread_as_percent_of_the_mean_size": 17}}, "explaining_quantities": {"about": "These are for the first supercell, and the charges that came out stable, except those whose energy is only an estimate. Each functional relaxes from the last one's structure, and stops once it's predicted to gain under 8 meV more (16 in r²SCAN, after its first step), so distances may be a few hundredths of an Å off its own minimum, or still the last one's. One k-point can split bonds that should be equal, by as much as 6% for a soft centre in a narrow gap, and so a splitting of that size doesn't show a real distortion. A guest's move off its site may be false too. Orbitals are Kohn–Sham ones at the supercell's one k-point, which misses the band edges, and count from that functional's own valence-band top with no correction for the cell's charge, so they aren't transition levels. The nearest atoms needn't all be bonded.", "host_band_edges_on_r²SCAN's_structure_with_the_mean_potentials_aligned": {"r²SCAN": {"valence_band_top_eV": 0.0, "conduction_band_bottom_eV": 4.24}, "HSE06": {"valence_band_top_eV": -0.69, "conduction_band_bottom_eV": 4.59}}, "host_static_permittivity_in_r²SCAN_principal_values": [26.0, 26.0, 26.7], "r²SCAN": {"moments_and_shares": "within VASP's atomic spheres", "nearest_atoms_of_the_replaced_atom_Å": {"O": [2.37, 2.37, 2.37, 2.45, 2.73, 2.73, 2.73]}, "by_charge": {"+2": {"nearest_atoms_Å": {"O": [2.19, 2.26, 2.29, 2.37, 2.4, 3.1]}, "guest_off_its_site_Å": 0.34, "largest_move_of_a_host_atom_Å": 0.91, "the_cell's_moment_μB": 0, "highest_filled_orbital": {"eV": -0.01, "percent_on_the_guest": 0}, "lowest_empty_orbital": {"eV": 3.34, "percent_on_the_guest": 0}}, "0": {"no_atom_moved_in_this_functional": true, "nearest_atoms_Å": {"O": [2.24, 2.24, 2.24, 2.31, 2.73, 2.73, 2.75]}, "guest_off_its_site_Å": 0.11, "largest_move_of_a_host_atom_Å": 0.1, "the_cell's_moment_μB": 0, "highest_filled_orbital": {"eV": -0.04, "percent_on_the_guest": 0}, "lowest_empty_orbital": {"eV": 4.36, "percent_on_the_guest": 2}}}}, "HSE06": {"moments_and_shares": "Hirshfeld's and Voronoi's, in our DFT code", "nearest_atoms_of_the_replaced_atom_Å": {"O": [2.36, 2.36, 2.36, 2.44, 2.73, 2.73, 2.73]}, "by_charge": {"+2": {"is_settled": false, "nearest_atoms_Å": {"O": [2.19, 2.26, 2.27, 2.37, 2.4, 3.12]}, "guest_off_its_site_Å": 0.34, "largest_move_of_a_host_atom_Å": 0.91, "the_cell's_moment_μB": 0, "highest_filled_orbital": {"eV": -0.04, "percent_on_the_guest": 0}, "lowest_empty_orbital": {"eV": 4.89, "percent_on_the_guest": 1}}, "0": {"is_settled": false, "no_atom_moved_in_this_functional": true, "nearest_atoms_Å": {"O": [2.24, 2.24, 2.24, 2.3, 2.73, 2.73, 2.76]}, "guest_off_its_site_Å": 0.11, "largest_move_of_a_host_atom_Å": 0.1, "the_cell's_moment_μB": 0, "highest_filled_orbital": {"eV": -0.05, "percent_on_the_guest": 0}, "lowest_empty_orbital": {"eV": 5.42, "percent_on_the_guest": 1}}, "-2": {"is_settled": false, "nearest_atoms_Å": {"O": [2.19, 2.23, 2.24, 2.33, 2.57, 2.69, 2.77]}, "guest_off_its_site_Å": 0.11, "largest_move_of_a_host_atom_Å": 0.25, "the_cell's_moment_μB": 0, "highest_filled_orbital": {"eV": 4.28, "percent_on_the_guest": 0}, "lowest_empty_orbital": {"eV": 5.5, "percent_on_the_guest": 1}}}}, "DD-RSH-CAM": {"moments_and_shares": "Hirshfeld's and Voronoi's, in our DFT code", "nearest_atoms_of_the_replaced_atom_Å": {"O": [2.36, 2.36, 2.36, 2.44, 2.73, 2.73, 2.73]}, "by_charge": {"+2": {"is_settled": false, "nearest_atoms_Å": {"O": [2.17, 2.19, 2.25, 2.27, 2.35, 2.39, 3.16]}, "guest_off_its_site_Å": 0.34, "largest_move_of_a_host_atom_Å": 0.96, "the_cell's_moment_μB": 0, "highest_filled_orbital": {"eV": -0.04, "percent_on_the_guest": 0}, "lowest_empty_orbital": {"eV": 6.18, "percent_on_the_guest": 1}}, "0": {"is_settled": false, "nearest_atoms_Å": {"O": [2.23, 2.23, 2.23, 2.29, 2.73, 2.73, 2.75]}, "guest_off_its_site_Å": 0.11, "largest_move_of_a_host_atom_Å": 0.11, "the_cell's_moment_μB": 0, "highest_filled_orbital": {"eV": -0.06, "percent_on_the_guest": 0}, "lowest_empty_orbital": {"eV": 6.46, "percent_on_the_guest": 1}}, "-2": {"is_settled": false, "nearest_atoms_Å": {"O": [2.23, 2.23, 2.32, 2.57, 2.69, 2.78]}, "guest_off_its_site_Å": 0.11, "largest_move_of_a_host_atom_Å": 0.25, "the_cell's_moment_μB": 0, "highest_filled_orbital": {"eV": 4.64, "percent_on_the_guest": 0}, "lowest_empty_orbital": {"eV": 6.57, "percent_on_the_guest": 1}}}}}, "structure": {"host": {"relaxed_in": "r²SCAN", "relaxed_by": "our DFT code", "cell": {"a": 3.935, "c": 6.127}, "sites": [["La", "2d", "1/3", "2/3", 0.2462], ["O", "1a", 0, 0, 0], ["O", "2d", "1/3", "2/3", 0.6461]], "starting_structure": "a calculated one from the Materials Project"}, "defect_in_r²SCAN": {"supercell_vectors_Å": [[7.871, 0.0, -6.127], [-3.935, 6.816, -6.127], [3.935, 6.816, 6.127]], "the_16_nearest_atoms_from_the_guest_by_charge_Å": {"+2": [["O", 1.67, -1.29, 0.55], ["O", -0.21, 2.11, 0.56], ["O", -0.3, -0.17, 2.24], ["O", -1.85, -1.34, -0.12], ["O", -0.85, -1.9, -1.13], ["O", 1.64, 0.84, -1.53], ["O", -2.32, 1.16, -1.7], ["La", 1.64, -1.33, 3.01], ["La", -0.27, 2.1, 3.01], ["La", 3.69, -0.2, -0.06], ["La", 1.74, 3.28, -0.06], ["La", -0.31, 2.09, -3.08], ["O", -0.26, -0.2, -3.77], ["La", 1.83, -1.17, -3.19], ["La", -2.2, 3.23, -0.1], ["La", 1.73, -3.59, -0.07]], "0": [["O", -1.89, -1.08, 0.54], ["O", 1.88, -1.09, 0.54], ["O", 0.01, 2.18, 0.54], ["O", 0.0, 0.0, 2.31], ["O", -0.02, -2.2, -1.62], ["O", -1.89, 1.11, -1.62], ["O", 1.93, 1.09, -1.63], ["La", -1.95, -1.11, 3.01], ["La", 1.95, -1.14, 3.01], ["La", 0.02, 2.26, 3.01], ["La", -1.93, -1.12, -3.1], ["La", 0.0, 2.24, -3.1], ["La", 1.95, -1.11, -3.1], ["O", 0.0, 0.0, -3.83], ["La", -1.96, -3.37, -0.11], ["La", -1.93, 3.39, -0.11]]}}}, "notes": {"on all the methods": ["Charges from +2 to −2 were calculated, in a supercell of 60 atoms whose images lie 10.0 Å apart. There, at one mean-value k-point, away from Γ, VASP relaxed 50 defect structures with PBEsol, and then, with r²SCAN, the best at each charge that the defect held. A relaxation stops, often at its first step in the second functional, once it is predicted to gain under 4 meV more in the first or 8 meV in the second (16 after its first step), and that gain is counted. One that runs out of steps may have up to 50 meV left. The size correction (after Kumagai and Oba) uses a static permittivity of 26 to 27 by axis. Of the structures in PBEsol, 28 began from random distortions, at charges of +2, 0 and −2, and 13 of these came to no usable end. Where PBEsol left other forms near the best there, the lowest few were relaxed in r²SCAN too. Last, one in PBEsol began from the best structure of a nearby charge. That stage found no clearly lower state that is counted.", "Much of the conduction-band bottom lies on La, whose 4f levels r²SCAN misplaces, so the defect's levels are less sure than usual.", "An electron that might trap itself beside it wasn't sought.", "This Y has no valence electron left to give once the defect's charge is 0, so at +2 the further holes are on the host's atoms.", "Only the nearest neighbours are listed, so longer bonds may be left out.", "Every value leaves out spin–orbit coupling, which in r²SCAN hardly changes the host's gap.", "The host was relaxed with its symmetry kept. On a coarser k-mesh that both codes took, VASP's gap with the supercell's PAW files differs from our DFT code's in HSE06 by +0.012 eV (+0.2%), and in DD-RSH-CAM by +0.013 eV (+0.2%).", "DD-RSH-CAM's share of exact exchange comes from the electronic permittivity in r²SCAN, and wasn't made self-consistent. Fitted to the screening in the random-phase approximation on r²SCAN's bands, its inverse range is 1.44 Å⁻¹.", "The search can still miss a lower structure. In 91 settled defects of a random sample, twelve further random starting structures at each charge that they held lowered the least energy at some Fermi level by over 0.1 eV in 11, in r²SCAN's first supercell. The median of those falls was 0.4 eV (17% of the gap), and the largest 1.9 eV. Counting unstable charges too, 27 of 424 states fell by over 0.1 eV. This record's values include no such further random structures.", "To scale any error here, 0.1 eV is 1.9% of this crystal's gap in HSE06. The tests and other runs of ours that the methods' notes cite mostly used earlier builds of the programs."], "on r²SCAN": ["Aligned by the mean electrostatic potential, HSE06's valence-band top lies 0.69 eV below r²SCAN's, and its conduction-band bottom 0.35 eV above r²SCAN's, whose gap is 4.24 eV with the supercell's settings. Unless it is said below, a deep level stays put while those edges move, so its depth changes by that edge's shift.", "With r²SCAN, VASP also relaxed the states that are stable or nearly so in a larger supercell, of 120 atoms whose images lie 13.6 Å apart, and corrected them likewise. That changed their energies by −0.13 eV at +2, +0.02 eV at +1 with the hole trapped, −0.01 eV at 0 and −0.02 eV at −2. The results include those changes, while the structures and the relaxation that follows a capture are the first cell's. Any other charge takes the change of the nearest one that was repeated without a trapped carrier. Counting from the valence-band top, the first cell alone gave (+2/0) at 0.75 eV.", "The level (+2/0) takes more than one electron at once (negative U), and there the charge +1 lies 0.21 eV higher with its hole self-trapped (and its self-interaction taken out). No negative state was found to be stable in the gap (though −2 misses by under 0.01 eV).", "At a charge of 0, it has 7 O at 2.24 to 2.75 Å, where La had 7 O at 2.37 to 2.73 Å.", "The following capture's numbers are only for information, and aren't settled, since one of its two states is never stable. At a charge of +1 the defect can capture an electron from the conduction-band bottom, which frees 4.68 eV. The atoms then move, by 3.4 amu^½ Å in mass-weighted distance, and give 0.94 eV to phonons, so the emission peaks at 3.74 eV. Of that relaxation, 0.33 eV is the correction for the cell's size, mostly for the ions' polarisation beyond it. The motion and its forces are only those within the cell. By the forces that set off that motion, the phonons' mean energy is 41 meV, and so the Huang–Rhys factor is 23. That makes the band 0.46 eV wide at half its height in the cold, and 0.57 eV at 300 K. The two states' parabolas cross 3.7 eV up, which is the classical barrier to capture without light. Any error in HSE06's gap passes into these energies. This capture is at the level (+1/0), 0.60 eV above the valence-band top and 4.68 eV below the conduction-band bottom. That isn't among the levels above, since the state at a charge of +1 misses being stable by 0.21 eV where it comes nearest. In that state the hole traps itself. 72% of its orbital is on one O, with 7% on another O nearby. The first O's 5 bonds to La, of 2.65 to 2.80 Å, lengthen by between 0.05 and 0.14 Å, and its bond to Y, of 2.73 Å, lengthens by 0.04 Å.", "With the Fermi level at the valence-band top, the formation energy is −0.22 eV at a charge of +1. By these runs that charge is never stable.", "O₂ is taken as no richer than at 1000 K and 1 bar, and all else is at 0 K. With the Fermi level less than 0.63 eV above the valence-band top its energy is below zero, so it would form until it had pushed the Fermi level back.", "At a charge of −2, where it isn't stable, the last carriers may be the band's own, which only so small a cell holds near the defect. By this method, but for the move of the valence-band top to HSE06's, the last hole at a charge of +2 is bound hardly more deeply, if at all, than one that traps itself in the perfect crystal, which gains 0.55 eV with its self-interaction avoided. So it may belong or pass to the host, and that charge may not be stable. Where Y has a partly filled d shell, its levels are less sure, since r²SCAN misplaces such a shell. HSE06 often makes so wide a gap too narrow, by a few tenths of an eV or, in the widest, by over 2 eV, so levels may lie further from one edge or both than is given, and one just inside the true gap may be missed. The edges' error also passes into the formation energies of charged states, and of those with a shallow or localised carrier.", "The search didn't go past a charge of +2, at which two O are bonded to each other. Such a state can often take a further hole, so a higher charge may be stable.", "At a charge of +2, some of the holes are in a bond between the host's own O atoms. In r²SCAN the lowest such bond that we found in the perfect crystal, calculated likewise, has its own level (+2/0) 0.62 eV above the valence-band top. To move two of the defect's holes into one far away would cost 0.39 eV at +2.", "The chemical potentials rest on energies at 0 K in r²SCAN, by our DFT code, of the elements, the host and any competing phases, each relaxed within its symmetry and searched for lower magnetic states in small cells. Those phases were picked from lists of known and predicted crystals by earlier calculations and learned potentials' estimates, so one may have been missed. Unmeasured cells that seem to be only the host with a little of the guest weren't counted.", "The formation energy depends only on the difference between the two chemical potentials, and other pairs may give the same.", "Between the charges +2 and 0 this Y's Bader charge changes by only 0.01 e, so the carriers that make that difference probably lie mostly on the host's atoms."], "on HSE06": ["Our DFT code then relaxed the perfect cell and four of the defect's structures in HSE06, on the same lattice. The perfect cell's atoms moved by up to 0.01 Å, which gained 0.02 eV, and the defect's structures were given the same moves beforehand. The valence-band top and the gap of 5.23 eV are HSE06's by our DFT code for the crystal's own cell, whose atoms were relaxed likewise, but on a k-mesh and with its symmetry kept. That narrowed the gap by 0.05 eV.", "A charge of −2 isn't counted, since its last carriers may belong to the host, and stay near the defect only in so small a cell. But it may be a real state of the defect.", "At each structure's end our DFT code searched for a lower electronic state, with the net spin free. The atoms were held in that search, so it can miss a state that is lower only once they have moved. For the states that count it found none more than 0.03 eV lower.", "With r²SCAN, VASP also relaxed the states that are stable or nearly so in a larger supercell, of 120 atoms whose images lie 13.6 Å apart, and corrected them likewise. That changed their energies by −0.13 eV at +2, +0.02 eV at +1, −0.01 eV at 0 and −0.02 eV at −2. HSE06 wasn't run in that cell, and its energies at those charges are given the same changes. Any other charge takes the change of the nearest one that was repeated without a trapped carrier. Where its own hole is spread and not trapped, that state takes the change of the one without it.", "As the Fermi level rises through the gap, the defect's charge seems to go from +2 to 0, then −2. (+2/0) isn't settled, and came out 0.98 eV above the valence-band top and 4.25 eV below the conduction-band bottom. It takes more than one electron at once (negative U), and there the charge +1 lies 0.56 eV higher. (0/−2) isn't settled: at a charge of −1, its hole might trap itself in so polar a crystal, and no distortion that would trap it was calculated. Whatever that state's energy, the charges 0 and −2 cross 4.99 eV above the valence-band top and 0.25 eV below the conduction-band bottom. The charge of 0 may not be stable at all, since the state at a charge of −1 may lie lower.", "Counting from the valence-band top, the study from r²SCAN's energies, in HSE06's gap of 5.28 eV on r²SCAN's structure, has (+2/0) at 0.82 eV.", "At a charge of 0, it has 7 O at 2.24 to 2.76 Å, where La had 7 O at 2.36 to 2.73 Å. At a charge of −2, it has 7 O at 2.19 to 2.77 Å, where La had 7 O at 2.36 to 2.73 Å.", "The defect's own relaxation in HSE06 gained 0.04 eV at +2, 0.03 eV at +1, 0.00 eV at 0 and 0.02 eV at −2.", "HSE06 often makes so wide a gap too narrow, by a few tenths of an eV or, in the widest, by over 2 eV, so levels may lie further from one edge or both than is given, and one just inside the true gap may be missed.", "At a charge of +2, some of the holes are in a bond between the host's own O atoms. In HSE06 the lowest such bond that we found in the perfect crystal, calculated likewise, has its own level (+2/0) 0.79 eV above the valence-band top.", "This Y has its usual valence at a charge of 0, so at −2 the last electrons may be trapped on the host's atoms beside it."], "on DD-RSH-CAM": ["Our DFT code then relaxed the perfect cell and four of the defect's structures in DD-RSH-CAM, on the same lattice. The perfect cell's atoms moved by up to 0.01 Å, which gained 0.05 eV, and the defect's structures were given the same moves beforehand. The valence-band top and the gap of 6.23 eV are DD-RSH-CAM's by our DFT code for the crystal's own cell, whose atoms were relaxed likewise, but on a k-mesh and with its symmetry kept. That narrowed the gap by 0.07 eV. DD-RSH-CAM's share of exact exchange falls from 100% at short range to 22% at long range, which is the inverse of the crystal's electronic permittivity, and is half way between at 0.3 Å.", "A charge of −2 isn't counted, since its last carriers may belong to the host, and stay near the defect only in so small a cell. But it may be a real state of the defect.", "At each structure's end our DFT code searched for a lower electronic state, with the net spin free. The atoms were held in that search, so it can miss a state that is lower only once they have moved. For the states that count it found none more than 0.03 eV lower.", "With r²SCAN, VASP also relaxed the states that are stable or nearly so in a larger supercell, of 120 atoms whose images lie 13.6 Å apart, and corrected them likewise. That changed their energies by −0.13 eV at +2, +0.02 eV at +1, −0.01 eV at 0 and −0.02 eV at −2. DD-RSH-CAM wasn't run in that cell, and its energies at those charges are given the same changes. Any other charge takes the change of the nearest one that was repeated without a trapped carrier. Where its own hole is spread and not trapped, that state takes the change of the one without it.", "As the Fermi level rises through the gap, the defect's charge seems to go from +2 to 0, then −2. (+2/0) isn't settled, and came out 1.79 eV above the valence-band top and 4.44 eV below the conduction-band bottom. It takes more than one electron at once (negative U), and there the charge +1 lies 0.38 eV higher. (0/−2) isn't settled: at a charge of −1, its hole might trap itself in so polar a crystal, and no distortion that would trap it was calculated. Whatever that state's energy, the charges 0 and −2 cross 5.68 eV above the valence-band top and 0.55 eV below the conduction-band bottom. The charge of 0 may not be stable at all, since the state at a charge of −1 may lie lower.", "Counting from the valence-band top, the study from r²SCAN's energies, in HSE06's gap of 5.3 eV, has (+2/0) at 0.82 eV. That puts (+2/0) 4.47 eV below HSE06's conduction-band bottom.", "At a charge of 0, it has 7 O at 2.23 to 2.75 Å, where La had 7 O at 2.36 to 2.73 Å. At a charge of +2, it has 6 O at 2.17 to 2.39 Å, where La had 7 O at 2.36 to 2.73 Å (of which 1 O is now 3.16 Å away), and lies 0.3 Å off the site, and 2 O atoms have moved 0.8 to 1.0 Å off their sites, and two O have formed a bond of 1.46 Å.", "The defect's own relaxation in DD-RSH-CAM gained 0.08 eV at +2, 0.04 eV at +1, 0.01 eV at 0 and 0.03 eV at −2.", "The following capture's numbers are only for information, and aren't settled, since one of its two states isn't counted as stable. At a charge of +2 the defect can capture an electron from the conduction-band bottom, which frees 4.07 eV. Its luminescence isn't settled, since a carrier has a wide orbital, which in so small a cell gains too much by exchange with itself, so these numbers are only for information. The atoms then move, by 7.7 amu^½ Å in mass-weighted distance, and give 3.79 eV to phonons, so the emission peaks at 0.27 eV. Of that relaxation, 0.31 eV is the correction for the cell's size, mostly for the ions' polarisation beyond it. The motion and its forces are only those within the cell. By the forces that set off that motion, the phonons' mean energy is 33 meV, and so the Huang–Rhys factor is 116. That makes the band 0.83 eV wide at half its height in the cold, and 1.11 eV at 300 K. The two states' parabolas cross 0.00 eV up, which is the classical barrier to capture without light. Any error in DD-RSH-CAM's gap passes into these energies. This capture is at the level (+2/+1), 2.17 eV above the valence-band top and 4.07 eV below the conduction-band bottom. That isn't among the levels above, since the state at a charge of +1 misses being stable by 0.38 eV where it comes nearest. In that state, with one unpaired electron and 87% of the atoms' spin on one O, it has 7 O at 2.20 to 2.82 Å, where La had 7 O at 2.36 to 2.73 Å.", "In our tests on oxides of Zn, Cd or main-group metals, DD-RSH-CAM's gap was usually wider than the measured one, in nine of them by 0.7 eV on average. So this gap may be too wide, and levels may lie nearer one edge or both than is given.", "At a charge of +2, some of the holes are in a bond between the host's own O atoms. In DD-RSH-CAM the lowest such bond that we found in the perfect crystal, calculated likewise, has its own level (+2/0) 1.58 eV above the valence-band top.", "This Y has its usual valence at a charge of 0, so at −2 the last electrons may be trapped on the host's atoms beside it."]}, "run_times": ["HSE06 single point, with a search for lower states, in our DFT code (60 atoms): 398 s on 8 vCPUs (Intel Xeon).", "HSE06 relaxation, with a search for lower states, in our DFT code, 5 runs (60 atoms): 229 to 2,223 s each on 8 vCPUs (AMD EPYC, Intel Xeon).", "HSE06 band edges of the host in our DFT code (5 atoms): 12 s on 16 vCPUs (AMD EPYC).", "HSE06 relaxation of the host's own cell in our DFT code (5 atoms): 23 s on 8 vCPUs (AMD EPYC).", "HSE06 band edges of the host in our DFT code (5 atoms): 26 s on 8 vCPUs (AMD EPYC).", "DD-RSH-CAM single point, with a search for lower states, in our DFT code, 2 runs (60 atoms): 880 to 1,063 s each on 8 vCPUs (Intel Xeon).", "DD-RSH-CAM relaxation, with a search for lower states, in our DFT code, 5 runs (60 atoms): 547 to 2,151 s each on 8 vCPUs (AMD EPYC, Intel Xeon).", "DD-RSH-CAM band edges of the host in our DFT code (5 atoms): 14 s on 16 vCPUs (AMD EPYC).", "DD-RSH-CAM relaxation of the host's own cell in our DFT code (5 atoms): 40 s on 8 vCPUs (Intel Xeon).", "DD-RSH-CAM band edges of the host in our DFT code (5 atoms): 98 s on 8 vCPUs (Intel Xeon).", "HSE06 single point of a reference in our DFT code, 2 runs (2 to 4 atoms): 32 to 67 s each on 8 vCPUs (AMD EPYC).", "r²SCAN single point, with a search for lower states, in our DFT code, 3 runs (60 atoms): 70 to 159 s each on 8 vCPUs (AMD EPYC, Intel Xeon).", "r²SCAN single point of a reference in our DFT code, 2 runs (2 to 4 atoms): 5 to 11 s each on 8 vCPUs (AMD EPYC, Intel Xeon)."]}